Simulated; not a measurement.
{"formula": "Na2SeO4", "space_group": "Fddd", "property": "Bader charges", "method": {"name": "r²SCAN, with Bader's analysis of the density", "program": "our DFT code", "known_error": "In our tests on over 100 crystals, our DFT code's and VASP's mean charges of an element differed by 0.01 e in the median, and by about 0.3 e at most, in perchlorates, where our DFT code's match a calculation with all the electrons."}, "notes": ["A Bader charge is not an oxidation state: in a salt it's usually smaller, and in an alloy it also counts how the atoms share the space.", "Our own script averages the atoms' charges, and gives any maximum of the density on a bond between two like atoms of a non-metal or metalloid to those atoms.", "The remaining notes are on the crystal's structure and ground state.", "The gap in r²SCAN is typically 20 to 30% too narrow, by our tests."], "caution": "The crystal's structure or ground state is in some doubt; see the notes after the results.", "structure": {"origin_choice": 2, "cell": {"a": 6.091, "b": 10.09, "c": 12.549}, "sites": [["Na", "16f", 0.125, 0.4403, 0.125], ["Se", "8a", 0.125, 0.125, 0.125], ["O", "32h", 0.03, 0.2763, 0.4477]], "relaxed_in": "r²SCAN", "starting_structure": "a measured one from the Crystallography Open Database"}, "values": {"mean_charges_e": {"Na": 0.9, "Se": 2.96, "O": -1.19}, "mean_basin_volumes_Å3": {"Na": 8.8, "Se": 8.2, "O": 17.5}}, "ground_state": {"method": "r²SCAN", "program": "our DFT code", "energy_above_hull_meV_per_atom": 0, "magnetic_order": "none"}, "notes_on_the_results": {"notes": ["The remaining notes are on the crystal's structure and ground state.", "Learned potentials relaxed some other structures of this formula and put them higher, and DFT didn't calculate them, so one may still be lower."]}, "run_times": {"this_property": ["Our DFT code, r²SCAN single point with Bader charges (14 atoms, 180 k-points): 14 s on 4 vCPUs (AMD EPYC)."]}}